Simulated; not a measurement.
{"formula": "Hf3Al3C5", "space_group": "P6_3/mmc", "property": "Bader charges", "method": {"name": "r²SCAN, with Bader's analysis of the density", "program": "our DFT code", "known_error": "In our tests on over 100 crystals, our DFT code's and VASP's mean charges of an element differed by 0.01 e in the median, and by about 0.3 e at most, in perchlorates, where our DFT code's match a calculation with all the electrons."}, "notes": ["Sites are numbered by element in the order of the structure's list, and are given only where an element's atoms differ by 0.05 e or more.", "A Bader charge is not an oxidation state: in a salt it's usually smaller, and in an alloy it also counts how the atoms share the space.", "Our own script averages the atoms' charges, and gives any maximum of the density on a bond between two like atoms of a non-metal or metalloid to those atoms.", "Electrons between the atoms, as in an electride, count as an atom's unless the density has a maximum there.", "The values leave out spin–orbit coupling."], "structure": {"cell": {"a": 3.318, "c": 27.395}, "sites": [["Hf", "2a", 0, 0, 0], ["Hf", "4f", "1/3", "2/3", 0.5944], ["Al", "2b", 0, 0, 0.25], ["Al", "4f", "1/3", "2/3", 0.1765], ["C", "2c", "1/3", "2/3", 0.25], ["C", "4e", 0, 0, 0.1509], ["C", "4f", "1/3", "2/3", 0.0497]], "relaxed_in": "r²SCAN", "starting_structure": "a calculated one from the Materials Project"}, "values": {"mean_charges_e": {"Hf": 2.03, "Al": 2.38, "C": -2.65}, "charges_of_unlike_sites_e": {"C1": -3.24, "C2": -2.83, "C3": -2.17}, "mean_basin_volumes_Å3": {"Hf": 11.3, "Al": 4.1, "C": 16.8}}, "ground_state": {"method": "r²SCAN", "program": "our DFT code", "energy_above_hull_meV_per_atom": 0, "magnetic_order": "none"}, "run_times": {"this_property": ["Our DFT code, r²SCAN single point with Bader charges (22 atoms, 450 k-points): 17 s on 16 vCPUs (Intel Xeon)."]}}